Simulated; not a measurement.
{"material": "amorphous SiO₂/largely crystalline HfO₂ with an oxide layer of Ca", "family": "dipole layers between amorphous silica and largely crystalline hafnia", "design": {"dopant": "Ca", "codopant": null, "share": 50}, "added_cations_1e14_per_cm2": {"Ca": 7.26}, "method": "Learned potentials made this structure. NEP89 quenched the two films, and PET-MAD relaxed them, and then, with every mass set to 25 u, melted the middle of the stack at 5000 K, held it at 3200 K for 4.5 ps, cooled it to 1400 K in 9 ps and then to 100 K, and relaxed it. r²SCAN at 500 eV (PAW, Γ point, dipole correction) then relaxed it for up to 12 steps, towards 0.12 eV/Å. Atoms tagged 0 stayed where the potentials put them, and those tagged 2 moved as one body. The undoped stacks' and crystalline oxides' values were calculated beforehand in the DFT code, with the same PAW files. A threshold shift is the vacuum step of a blank, which is the same stack with a layer of HfO₂, less this stack's.", "check_against_measurements": "This method missed its check: for six elements, differences between mean shifts were 0.32 V off, where 0.25 was allowed and predicting no change gives 0.44. That supports a large change's direction, and not its size. The other quantities are unchecked. No measured shift was compared for Ca.", "limits": "There is no silicon channel, gate metal or fixed charge, and the layer was put at the interface by hand. The potentials have no explicit long-range electrostatics. PET-MAD's energies favour large dipoles more than r²SCAN's do, so it probably exaggerates differences between layers. The slab's free faces can set its gap. The melt's height is fixed by an assumed volume for each oxide, which the added thickness mostly repeats.", "note": "This is one small glass. Its step scatters from glass to glass by 0.6 to 1.2 V, depending on the layer, so only the mean of many is a prediction. A state's shares are as the DFT code divides it among the atoms, and another division would give other shares.", "zero_of_the_shifts": "The blank only adds HfO₂ to HfO₂, which should shift nothing, yet its vacuum step lies 0.26 ± 0.05 V from that of the stack with no layer, for an unknown cause. So the zero of these shifts is unsure by about that much, and those from the blank were mostly more negative than the measured ones.", "threshold_shift_of_all_cells_V": {"mean": -0.842, "standard_error": 0.079, "cells": 128, "mean_from_the_stack_with_no_layer": -0.578}, "r2SCAN": {"vacuum_step_hafnia_less_silica_eV": -1.424, "slab_gap_eV": 3.763, "highest_filled_state_shares": {"O": 0.95, "Si": 0.0, "Hf": 0.04, "Ca": 0.01}, "lowest_empty_state_shares": {"O": 0.44, "Si": 0.0, "Hf": 0.55, "Ca": 0.01}, "threshold_shift_V": -0.367, "largest_force_left_eV_per_angstrom": 0.206, "dopants": {"Ca": {"effective_coordination_number": 4.73, "oxygen_bond_angstrom": 2.359, "share_of_its_oxygens_on_Si": 0.64, "share_of_its_oxygens_on_Hf": 0.5}}, "Si_O_Si_bridges": 41, "oxygens_on_one_Si": 15, "O_O_bonds": 0}, "structure_from_the_learned_potentials": {"cell_angstrom": [10.5, 10.5, 29.0], "elements": "O O Si O Si O Si O O O O Si O Si O O Si O O O O O O Si O O O O Si O O O Si Si Si O O Si O O Si O Si O O Si Si O O Si O Si Si O Si Si O O O O O O O O O O O Si O O Si Si Hf O O Hf O Hf Hf O O O O O O Hf O Hf O O O O O Hf Hf O Hf Hf O O Hf Hf O O Hf Hf Hf O O Hf O Hf O O O O O O Hf Hf O O O Hf O Hf O O O O O O O O O O O O Hf O O O Hf Hf O O Ca Ca Ca Ca Ca O O O O Ca O Ca Ca O", "tags": "1110001100010010101011111100111101111010010011000101000010111001101101012222221122122222112122221221112112112121112222121212112111211111211211211111111111111111", "positions_angstrom": [[5.417, 3.949, 13.262], [3.155, 5.754, 10.03], [2.568, 6.928, 10.93], [10.055, 2.446, 9.195], [4.059, 4.326, 6.245], [10.076, 6.903, 8.037], [5.499, 6.356, 16.228], [9.903, 2.606, 11.83], [9.13, 8.247, 6.158], [6.52, 6.773, 8.0], [8.006, 0.011, 6.09], [5.326, 8.459, 11.66], [5.602, 4.932, 6.179], [1.937, 6.441, 5.937], [1.299, 7.481, 10.013], [5.473, 0.71, 6.827], [3.473, 3.97, 16.379], [7.048, 4.171, 8.232], [3.793, 2.479, 17.067], [9.766, 10.467, 7.943], [8.819, 0.231, 10.322], [5.563, 7.969, 10.084], [4.626, 9.693, 12.746], [3.871, 1.737, 9.514], [5.332, 4.522, 9.968], [3.576, 8.082, 11.389], [3.003, 5.303, 5.399], [2.064, 6.485, 7.562], [9.712, 9.652, 13.437], [3.2, 1.514, 13.134], [3.147, 3.144, 9.998], [9.797, 6.97, 17.464], [3.913, 1.186, 6.671], [8.255, 9.341, 10.945], [6.446, 3.396, 9.492], [6.818, 9.44, 11.674], [6.816, 6.371, 15.301], [9.46, 9.825, 6.453], [7.708, 3.13, 10.464], [7.665, 1.368, 8.285], [1.809, 9.397, 6.194], [8.185, 8.054, 9.915], [6.841, 5.403, 7.176], [6.835, 9.361, 8.203], [9.664, 4.932, 10.703], [9.375, 3.391, 10.502], [6.793, 7.977, 9.059], [0.389, 10.054, 5.669], [3.007, 0.001, 5.962], [4.316, 0.74, 12.284], [3.948, 2.685, 5.953], [3.816, 4.505, 9.339], [1.074, 7.456, 8.397], [0.328, 6.162, 5.632], [9.141, 1.09, 8.959], [9.542, 6.713, 6.51], [10.433, 2.693, 14.422], [3.537, 4.511, 7.726], [5.428, 2.141, 9.224], [5.749, 1.543, 12.333], [1.99, 6.325, 12.317], [3.166, 1.264, 8.117], [1.465, 8.93, 7.757], [9.116, 0.648, 13.342], [2.633, 3.692, 15.026], [2.218, 7.992, 5.432], [0.772, 9.477, 13.76], [6.233, 2.578, 13.491], [8.254, 5.712, 6.397], [3.834, 0.66, 10.701], [6.946, 0.243, 7.333], [9.362, 2.261, 13.32], [9.776, 8.866, 23.164], [2.772, 2.369, 21.595], [8.021, 4.773, 23.59], [8.025, 0.959, 22.075], [9.77, 2.371, 21.592], [4.523, 0.959, 22.078], [6.166, 7.557, 19.502], [7.792, 3.505, 19.373], [2.773, 7.617, 21.579], [1.024, 10.011, 23.596], [9.802, 4.029, 17.575], [8.027, 10.015, 23.596], [9.774, 5.089, 21.776], [6.275, 8.868, 23.168], [6.273, 10.344, 21.786], [1.026, 6.204, 22.058], [7.77, 8.895, 19.273], [0.684, 9.016, 19.49], [4.521, 10.014, 23.601], [4.476, 1.321, 20.012], [9.779, 7.617, 21.576], [2.775, 3.622, 23.177], [6.274, 3.625, 23.172], [8.022, 2.329, 23.548], [10.047, 2.942, 19.121], [9.772, 3.623, 23.174], [9.776, 10.343, 21.78], [1.83, 7.478, 15.559], [5.15, 0.967, 16.424], [10.329, 7.982, 15.748], [4.526, 2.327, 23.552], [8.839, 8.874, 14.56], [7.784, 10.354, 17.974], [1.024, 0.958, 22.074], [9.838, 7.517, 19.394], [0.934, 6.315, 19.941], [1.024, 7.568, 23.534], [0.506, 0.078, 18.144], [1.024, 4.767, 23.592], [2.729, 5.426, 19.232], [2.746, 10.308, 18.345], [9.203, 1.101, 18.8], [6.274, 5.09, 21.77], [8.027, 7.575, 23.53], [6.269, 2.37, 21.592], [2.776, 5.087, 21.778], [2.912, 8.923, 19.782], [8.025, 6.208, 22.056], [4.494, 6.311, 20.021], [4.526, 4.771, 23.592], [1.116, 1.128, 20.012], [2.774, 8.866, 23.166], [6.483, 9.94, 16.486], [2.932, 8.681, 16.691], [1.02, 2.324, 23.549], [4.854, 9.02, 19.557], [2.809, 7.504, 18.381], [3.748, 10.27, 15.653], [6.276, 7.62, 21.578], [7.847, 2.975, 13.464], [4.175, 3.814, 19.318], [1.104, 1.955, 17.671], [8.064, 6.43, 19.888], [6.071, 6.561, 17.753], [4.528, 7.574, 23.53], [9.393, 9.619, 17.148], [5.921, 2.801, 19.553], [2.774, 10.342, 21.783], [1.482, 3.756, 19.594], [4.543, 7.603, 15.793], [4.525, 6.206, 22.057], [2.71, 2.157, 19.187], [2.501, 4.875, 17.322], [6.348, 1.496, 18.068], [3.186, 3.814, 12.862], [0.492, 4.592, 15.733], [6.506, 8.691, 14.545], [10.261, 6.529, 12.135], [2.763, 8.243, 13.58], [5.93, 1.9, 14.932], [1.179, 9.715, 16.404], [9.402, 8.843, 12.016], [4.84, 4.846, 16.181], [8.044, 5.268, 17.797], [10.048, 6.391, 14.5], [6.926, 5.534, 13.269], [1.781, 1.218, 15.01], [5.757, 7.341, 12.76]]}, "structure_after_r2SCAN": {"cell_angstrom": [10.5, 10.5, 29.0], "elements": "O O Si O Si O Si O O O O Si O Si O O Si O O O O O O Si O O O O Si O O O Si Si Si O O Si O O Si O Si O O Si Si O O Si O Si Si O Si Si O O O O O O O O O O O Si O O Si Si Hf O O Hf O Hf Hf O O O O O O Hf O Hf O O O O O Hf Hf O Hf Hf O O Hf Hf O O Hf Hf Hf O O Hf O Hf O O O O O O Hf Hf O O O Hf O Hf O O O O O O O O O O O O Hf O O O Hf Hf O O Ca Ca Ca Ca Ca O O O O Ca O Ca Ca O", "tags": "1110001100010010101011111100111101111010010011000101000010111001101101012222221122122222112122221221112112112121112222121212112111211111211211211111111111111111", "positions_angstrom": [[5.272, 4.059, 13.175], [3.048, 5.672, 10.111], [2.502, 6.914, 10.95], [10.055, 2.446, 9.195], [4.059, 4.326, 6.245], [10.076, 6.903, 8.037], [5.023, 6.589, 16.1], [9.805, 2.654, 11.842], [9.13, 8.247, 6.158], [6.52, 6.773, 8.0], [8.006, 0.011, 6.09], [5.29, 8.458, 11.617], [5.602, 4.932, 6.179], [1.937, 6.441, 5.937], [1.285, 7.506, 10.004], [5.473, 0.71, 6.827], [3.132, 4.081, 16.223], [7.048, 4.171, 8.232], [3.743, 2.762, 17.032], [9.766, 10.467, 7.943], [8.825, 0.226, 10.316], [5.527, 7.985, 10.042], [4.574, 9.713, 12.718], [3.867, 1.731, 9.506], [5.3, 4.552, 9.941], [3.566, 8.024, 11.398], [3.003, 5.303, 5.399], [2.064, 6.485, 7.562], [9.647, 9.787, 13.389], [3.119, 1.554, 13.044], [3.136, 3.122, 10.003], [9.38, 6.772, 17.409], [3.913, 1.186, 6.671], [8.213, 9.363, 10.946], [6.418, 3.423, 9.491], [6.75, 9.496, 11.615], [6.478, 6.611, 15.382], [9.46, 9.825, 6.453], [7.688, 3.157, 10.449], [7.665, 1.368, 8.285], [1.809, 9.397, 6.194], [8.167, 8.051, 9.937], [6.841, 5.403, 7.176], [6.835, 9.361, 8.203], [9.718, 4.929, 10.58], [9.356, 3.402, 10.461], [6.793, 7.977, 9.059], [0.389, 10.054, 5.669], [3.007, 0.001, 5.962], [4.242, 0.759, 12.235], [3.948, 2.685, 5.953], [3.78, 4.497, 9.346], [1.074, 7.456, 8.397], [0.328, 6.162, 5.632], [9.141, 1.09, 8.959], [9.542, 6.713, 6.51], [10.117, 2.608, 14.443], [3.537, 4.511, 7.726], [5.418, 2.156, 9.222], [5.654, 1.596, 12.279], [1.841, 6.407, 12.333], [3.166, 1.264, 8.117], [1.465, 8.93, 7.757], [8.795, 0.666, 13.222], [2.318, 3.629, 14.909], [2.218, 7.992, 5.432], [0.726, 9.899, 13.516], [6.048, 2.678, 13.423], [8.254, 5.712, 6.397], [3.816, 0.613, 10.648], [6.946, 0.243, 7.333], [9.118, 2.264, 13.258], [9.055, 9.043, 23.015], [2.051, 2.546, 21.446], [7.3, 4.95, 23.442], [7.304, 1.136, 21.927], [9.049, 2.548, 21.444], [3.802, 1.136, 21.93], [5.517, 7.739, 19.366], [7.148, 3.529, 19.322], [2.051, 7.794, 21.43], [0.303, 10.188, 23.447], [9.105, 3.956, 17.454], [7.306, 10.192, 23.448], [9.053, 5.266, 21.627], [5.554, 9.044, 23.019], [5.552, 10.52, 21.638], [0.304, 6.381, 21.91], [7.029, 9.159, 19.34], [0.193, 9.164, 19.502], [3.8, 10.191, 23.453], [3.78, 1.479, 19.842], [9.058, 7.794, 21.427], [2.053, 3.799, 23.028], [5.552, 3.802, 23.023], [7.301, 2.506, 23.399], [9.236, 3.037, 19.108], [9.051, 3.8, 23.026], [9.054, 10.52, 21.632], [1.404, 7.563, 15.317], [4.809, 1.085, 16.299], [9.942, 7.752, 15.719], [3.804, 2.504, 23.403], [8.818, 9.01, 14.568], [7.299, 10.405, 17.892], [0.303, 1.135, 21.926], [9.204, 7.788, 19.186], [0.311, 6.528, 19.819], [0.303, 7.745, 23.386], [0.063, 0.126, 18.012], [0.303, 4.944, 23.444], [2.014, 5.531, 19.052], [2.129, 10.212, 18.219], [8.737, 1.238, 18.353], [5.553, 5.267, 21.622], [7.306, 7.752, 23.381], [5.548, 2.546, 21.443], [2.055, 5.264, 21.63], [2.315, 8.732, 19.578], [7.304, 6.384, 21.908], [3.667, 6.671, 19.878], [3.804, 4.948, 23.444], [0.38, 1.368, 19.812], [2.052, 9.042, 23.018], [6.19, 10.07, 16.275], [2.418, 8.839, 16.548], [0.298, 2.501, 23.4], [4.227, 9.159, 19.119], [2.093, 7.485, 18.053], [3.311, 10.467, 15.639], [5.555, 7.797, 21.429], [7.662, 3.061, 13.409], [3.486, 4.024, 19.325], [0.957, 1.909, 17.337], [7.441, 6.626, 19.699], [5.426, 6.652, 17.684], [3.806, 7.751, 23.381], [8.939, 9.255, 17.551], [5.188, 2.886, 19.369], [2.053, 10.519, 21.634], [0.732, 3.919, 19.37], [4.096, 7.829, 15.614], [3.803, 6.383, 21.909], [2.013, 2.352, 19.048], [2.033, 4.853, 17.153], [5.838, 1.429, 18.081], [3.04, 3.861, 12.786], [0.065, 4.337, 15.803], [6.435, 8.844, 14.378], [10.108, 6.517, 12.044], [2.592, 8.408, 13.502], [5.701, 2.034, 14.872], [0.579, 9.698, 16.258], [9.31, 8.84, 12.054], [4.35, 5.111, 15.88], [7.49, 5.419, 17.652], [9.522, 6.27, 14.41], [6.895, 5.597, 13.461], [1.484, 1.267, 14.854], [5.807, 7.372, 12.709]]}, "run_times": ["melt and quench of 2 cells with the learned potential PET-MAD, 64 runs (160 atoms): 2,224 to 5,007 s each on 4 vCPUs (AMD EPYC, Intel Xeon).", "r²SCAN relaxation, 128 runs (160 atoms): 94 to 841 s each on 16 vCPUs (AMD EPYC, Intel Xeon).", "HSE06 single point, 4 runs (160 atoms): 440 to 697 s each on 16 vCPUs (AMD EPYC, Intel Xeon)."]}